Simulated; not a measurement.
{"formula": "HfB2", "space_group": "P6/mmm", "property": "dilute substitutional solute", "of": {"solute": "Al"}, "method": {"name": "r²SCAN supercell, relaxed in a fixed cell and corrected for its strain", "program": "dft", "known_error": "In pure non-magnetic metals, plain r²SCAN missed 22 measured heats of solution by 0.13 eV on average and up to 0.5, 32 changes of volume by 0.6 Å³ and up to 3.8, with transition metals' the worst, and 18 bindings with a vacancy by 0.07 eV and up to 0.2, and all three heats at saturation were 0.3 to 0.7 eV too high; no compound was checked."}, "notes": ["One atom of Al took the place of one of Hf or B in a supercell of 81 atoms that repeats every 9.4 Å, and the atoms were relaxed in the fixed cell. Each of two unlike sites was calculated.", "The values leave out spin–orbit coupling."], "values": {"replaces": "Hf", "heat_of_solution_from_its_element_eV": 0.38, "chemical_potential_of_the_replaced_atom_for_that_heat_from_its_element_eV": -3.21, "heat_of_solution_at_saturation_eV": 0.57, "change_of_volume_Å3_per_solute_atom": -3.7}, "structure": {"cell": {"a": 3.136, "c": 3.479}, "sites": [["Hf", "1a", 0, 0, 0], ["B", "2d", "1/3", "2/3", 0.5]], "relaxed_in": "r²SCAN", "starting_structure": "a measured one from the Crystallography Open Database"}, "ground_state": {"method": "r²SCAN", "program": "dft", "energy_above_hull_meV_per_atom": 0, "magnetic_order": "none"}, "notes_on_the_results": {"notes": ["Its heat of solution on Hf is 0.38 eV, counted from fcc Al (space group Fm-3m). That is for the growth of the host that favours the solute most, with a chemical potential, counted from the element at 0 K, of −3.21 eV for Hf, in equilibrium with elemental B. The heat would be 2.26 eV on B, in the growth that favours each. So those differences needn't be site preferences. The Al prefers the site of Hf to that of B by 3.48 eV where the host is grown poorest in Hf, and the site of B to that of Hf by 1.33 eV where it is poorest in B. At saturation the heat on Hf is 0.57 eV, with chemical potentials, counted from the elements at 0 K, of 0.00 eV for Al and −3.02 eV for Hf, in equilibrium with elemental Al and solid Al₂₃B₅₀ from the Materials Project. The higher the heat at saturation, the less dissolves.", "With the Al on Hf, relaxing moves the nearest atoms: 12 B by 0.02 Å inwards. The Al stays on the site, and as nearest neighbours has 12 B at 2.49 Å. By the cell's stress and the host's bulk modulus, each atom of Al would shrink the crystal by 3.7 Å³, or 37% of a mean atom's volume. This state has no moments, and no run started with one on the solute.", "On B the Al would change the volume by +11.4 Å³, and has 3 B at 1.98 Å.", "No site between the atoms was calculated. Each cell was relaxed again after the Al had been pushed 0.3 Å off its place, so that no symmetry could hold it. That gained no more than 0.02 eV. A lower form may still have been missed. Zero-point motion and the entropy of vibrations are left out."]}, "run_times": {"this_property": ["Choice of a supercell: 2 s on 16 vCPUs (Intel Xeon).", "r²SCAN single point (3 atoms, 18×18×18 k-mesh): 6 s on 4 vCPUs (Intel Xeon 6975P-C).", "r²SCAN single point, 2 runs (3 atoms, 18×18×18 k-mesh): 10 s each on 4 vCPUs (AMD EPYC).", "r²SCAN single point, 2 runs (81 atoms, 6×6×6 k-mesh): 63 s to 2.1 min each on 16 vCPUs (AMD EPYC).", "r²SCAN relaxation in a fixed cell, 6 runs (81 atoms, 3×3×3 k-mesh): from 20 s (4 steps) to 1.8 min (5 steps) on 16 vCPUs (AMD EPYC), summing to 5.5 min.", "Together these used 2.3 vCPU-hours.", "Its runs, timed or not, include those on the perfect crystal, but not any shared ones behind its elements' energies and its competing phases."]}}